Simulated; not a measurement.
{"formula": "Ba2Ca2OSe2F2", "space_group": "I4/mmm", "property": "effective masses", "method": {"name": "r²SCAN without spin–orbit coupling or phonons, as the bare bands' conductivity masses, averaged over each edge's carriers at 300 K", "program": "The DFT code and BoltzTraP2 26.3.1", "known_error": "We have no test on bands as narrow as its holes', whose masses depend strongly on the functional, and whose real carriers often hop as small polarons, while in our tests the electrons' masses of 12 semiconductors were 8% off HSE06's."}, "notes": ["A carrier's mass is the harmonic mean over directions.", "The distance to the next band is the least at one k-point, among the states within 0.1 eV of the edge.", "Coordinates of k are in the reciprocal axes of the conventional cell.", "The remaining notes are on the crystal's structure and ground state.", "The gap in r²SCAN is typically 20 to 30% too narrow, by our tests."], "structure": {"cell": {"a": 4.557, "c": 19.308}, "sites": [["Ba", "4e", 0, 0, 0.1783], ["Ca", "4c", 0, 0.5, 0], ["O", "2a", 0, 0, 0], ["Se", "4e", 0, 0, 0.3973], ["F", "4d", 0, 0.5, 0.25]], "relaxed_in": "r²SCAN", "starting_structure": "a calculated one from the Open Quantum Materials Database"}, "values": {"electron_mass_mₑ": 0.69, "electron_masses_by_direction_mₑ": {"in the ab plane": 0.8, "along c": 0.55}, "electron_density_of_states_mass_mₑ": 0.67, "effective_density_of_conduction_states_at_300_K_per_cm3": 1.4e+19, "conduction_bottom_at": "zone-boundary point k = (0, 0, 1)", "distance_to_the_next_conduction_band_eV": 0.22, "hole_mass_mₑ": 3.3, "hole_masses_by_direction_mₑ": {"in the ab plane": 3.1, "along c": 4.1}, "hole_density_of_states_mass_mₑ": 8.1, "effective_density_of_valence_states_at_300_K_per_cm3": 5.7e+20, "valence_top_at": "near k = (0.08, 0.08, 0)", "distance_to_the_next_valence_band_eV": 0.0}, "ground_state": {"method": "r²SCAN", "program": "dft", "energy_above_hull_meV_per_atom": 80, "magnetic_order": "none"}, "run_times": {"this_property": ["r²SCAN single point with band energies, 3 runs (9 atoms, 75 k-points): from 8 s (bands at 1 k-point) to 15 s (bands at 52 k-points) on 4 vCPUs (AMD EPYC), summing to 33 s.", "r²SCAN single point with band energies, 4 runs (9 atoms, 75 k-points): from 9 s (bands at 133 k-points) to 16 s (bands at 320 k-points) on 16 vCPUs (AMD EPYC), summing to 48 s.", "BoltzTraP2, band interpolation and Boltzmann transport (9 atoms, 6 bands, 429 irreducible k-points): 14 s on 4 vCPUs (AMD EPYC).", "Together these used 16 vCPU-minutes."]}}